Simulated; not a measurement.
{"formula": "CoZnAs", "space_group": "P4/nmm", "property": "relaxed structure and formation energy", "method": {"name": "r²SCAN", "program": "dft", "known_error": "On magnetic metals in our tests, it missed measured formation enthalpies by 0.08 eV per atom and volumes by 2% on average. Its competing phases and elements may have used any of our builds. Put on one zero, their energies agreed within 0.13 meV per atom in nine of ten, but about one magnetic run in fifty ended in another state."}, "notes": ["A learned potential took the relaxation's first steps, and DFT finished it. No distortion of lower symmetry was looked for, except any that an order of spins or orbitals brings, so the crystal may be unstable against one.", "The hull is built from a list of measured and predicted phases of these elements, in the same method. Most of those were relaxed by a learned potential and then loosely by DFT, which in a few left the potential's cell as it was.", "In our tests the cohesive energies of 22 transition metals missed by 0.4 eV per atom on average, and a compound carries its elements' errors in proportion.", "The states at the Fermi level are averaged over about 0.1 eV.", "Our list of phases has no other structure of this formula, so none was compared.", "r²SCAN puts the magnetic metals Cr, Fe and Co too low in energy beside many of their compounds, so one that has been made can seem unstable, most of all where that element is among its competing phases. In our tests, the formation energies of CoSb, Co₂P, Zr₂Co, HfCo₂, FeGe, FeSi and Cr₃Si lay about 0.1 to 0.2 eV per atom above measured ones, but those of Pt's alloys with Cr or Fe (CrPt₃, FePt, FePt₃ and Fe₃Pt) lay about as far below.", "r²SCAN can give a metal moments that are too large, or that the real one lacks, and can choose the wrong order."], "caution": "Some of these results are doubtful; see the notes after them.", "values": {"formation_energy_eV_per_atom": -0.143, "energy_above_hull_meV_per_atom": 33, "cohesive_energy_eV_per_atom": 3.17, "band_gap_eV": 0.0, "states_at_fermi_level_per_eV_per_atom": 0.36, "unenhanced_sommerfeld_coefficient_mJ_per_K2_per_mol_of_atoms": 0.85, "density_g_per_cm3": 7.81, "volume_Å3_per_atom": 14.11, "magnetic_order": "antiferromagnetic", "kind_of_order_is_decided_in_this_method": false, "net_moment_μB_per_formula_unit": 0.0, "dimensions_of_bonding": 3, "is_polar": false, "nearest_neighbours_Å": {"Co–As": 2.41, "Zn–As": 2.48}, "neighbours": {"Co": "4 As at 2.41 Å, 4 Zn at 2.55 Å and 4 Co at 2.78 Å [CoAs₄ tetrahedron]", "Zn": "5 As (1 at 2.48 and 4 at 2.79 Å) and 4 Co at 2.55 Å [1 more As at 3.02 Å]", "As": "4 Co at 2.41 Å and 5 Zn (1 at 2.48 and 4 at 2.79 Å)"}, "shortest_distances_of_other_pairs_Å": {"Zn–Zn": 3.57}, "lowest_mixture_of_other_formulas": [{"formula": "Co2Zn3", "space_group": "P4_132", "share_of_atoms": 0.463, "formation_energy_eV_per_atom": -0.069, "structure_is_from": "our own calculations"}, {"formula": "CoAs2", "space_group": "P2_1/c", "share_of_atoms": 0.444, "formation_energy_eV_per_atom": -0.277, "structure_is_from": "the Materials Project"}, {"formula": "Zn3As2", "space_group": "I4_1/acd", "share_of_atoms": 0.093, "formation_energy_eV_per_atom": -0.221, "structure_is_from": "the Materials Project"}], "energy_above_that_mixture_meV_per_atom": 33}, "structure": {"origin_choice": 2, "cell": {"a": 3.925, "c": 5.496}, "sites": [["Co", "2a", 0.75, 0.25, 0], ["Zn", "2c", 0.25, 0.25, 0.296], ["As", "2c", 0.25, 0.25, 0.7468]], "relaxed_in": "r²SCAN", "before_relaxation": {"source": "a calculated one, made by putting other elements into a structure from the Materials Project or the Crystallography Open Database and relaxing it with the learned potential PET-OMat", "space_group": "P4/nmm", "origin_choice": 2, "cell": {"a": 3.94, "c": 5.592}, "sites": [["Co", "2a", 0.75, 0.25, 0], ["Zn", "2c", 0.25, 0.25, 0.2989], ["As", "2c", 0.25, 0.25, 0.7459]]}}, "notes_on_the_results": {"notes": ["Through its 4 As, Co shares edges with 4 Co and 4 Zn, and corners with 4 Co (Co–As–Co 109°) and 12 Zn. Through its 5 As, Zn shares edges with 4 Co and 8 Zn, and corners with 12 Co and 4 Zn (Zn–As–Zn 170°).", "The formation energy is relative to ferromagnetic fcc Co (lower in r²SCAN than its usual form), hcp Zn and black As (not its usual form).", "The magnetic order is undecided, since the lowest states are too close to rank with confidence."]}, "run_times": {"relaxation_and_ground_state": ["r²SCAN single point, 11 runs: from 6 s (6 atoms, 96 k-points, spin-polarised) to 24 s (6 atoms, 972 k-points, spin-polarised) on 4 vCPUs (AMD EPYC), summing to 3.2 min.", "r²SCAN single point, 7 runs (spin-polarised): from 9 s (12 atoms, 486 k-points) to 27 s (12 atoms, 256 k-points, light settings) on 16 vCPUs (AMD EPYC), summing to 1.9 min.", "r²SCAN relaxation, 3 runs (spin-polarised): from 11 s (6 atoms, 490 k-points, 8 steps) to 16 s (12 atoms, 250 k-points, 6 steps) on 16 vCPUs (AMD EPYC), summing to 40 s.", "r²SCAN single point with band energies (12 atoms, 486 k-points, bands at 126 k-points, spin-polarised): 22 s on 16 vCPUs (AMD EPYC).", "Together these used 60 vCPU-minutes."]}}